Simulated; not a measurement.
{"formula": "ZnInGaS4", "space_group": "I-4", "property": "lattice thermal conductivity", "of": {"temperature_K": 300}, "method": {"name": "the phonons' Boltzmann equation with three-phonon, four-phonon and isotope scattering, and wave-like tunnelling between branches, on forces from r²SCAN", "program": "The DFT code, phono3py 4.13 and FourPhonon 1.3, with our own scripts for the force constants", "known_error": "In our test of r²SCAN near 300 K on 44 crystals that are bonded in three dimensions, it lay typically 13% above single crystals' measured values and 50% above polycrystals', and one in ten was off by a factor of 2."}, "notes": ["In and Ga are ordered here on sites with like surroundings, over which a real sample may mix them at random. The conductivity is the ordered model's. Scattering by disorder is left out, so the disordered alloy's may be several times lower, above all where it mixes unlike masses.", "The conductivity is a mean over directions, for the perfect lattice as it is at 0 K, whether or not that survives to this temperature.", "The force constants were fitted to the forces in 206 randomly displaced supercells, with Born charges found by perturbation theory with r²SCAN.", "The strongest bonds set the cubic forces' share, which says little of a loosely held atom.", "The carriers' medians are weighted by the heat that each mode carries, and that of the free path needn't be the product of the other two. These medians follow whichever modes still carry the heat, so more scattering can raise them.", "Branches are counted from the lowest at each wavevector.", "The phonons' mesh has 1,694 wavevectors, and a listed mode's share of the heat is that of all its equivalent wavevectors together. The modes nearest Γ also stand for the longer waves that the mesh misses, so their shares, and those of the lowest frequencies, depend on the mesh.", "Tunnelling between branches is in the conductivity, and is left out of the shares of the heat and of the medians.", "The grains' walls are taken to scatter every phonon. The values by axis within one grain include tunnelling.", "Wavevectors q are in the reciprocal axes of the conventional cell.", "The remaining notes are on the crystal's structure and ground state.", "The gap in r²SCAN is typically 20 to 30% too narrow, by our tests."], "values": {"conductivity_W_per_m_K": 10, "conductivity_by_axis_W_per_m_K": {"a": 9.3, "b": 9.3, "c": 12}, "isotopically_pure_conductivity_W_per_m_K": 10, "conductivity_in_100_nm_grains_W_per_m_K": 4.3, "conductivity_by_axis_within_one_100_nm_grain_W_per_m_K": {"a": 3.9, "b": 3.9, "c": 5.3}, "frequency_below_which_heat_is_carried_in_100_nm_grains_cm-1": {"50%": 53, "90%": 88}, "percent_of_heat_by_the_lowest_three_branches_in_100_nm_grains": 87, "lattice_thermal_diffusivity_mm2_per_s": 6.3, "isochoric_heat_capacity_MJ_per_m3_K": 1.64, "heat_carriers": {"median_free_path_nm": 140, "median_speed_km_per_s": 2.5, "median_lifetime_ps": 56, "percent_of_heat_capacity_that_carries_half_the_heat": 0.96}, "frequency_below_which_heat_is_carried_cm-1": {"50%": 43, "90%": 71}, "percent_of_heat_by_frequency_cm-1": {"0 to 20": 13, "20 to 30": 15, "30 to 40": 17, "40 to 50": 20, "50 to 60": 14, "60 to 70": 11, "70 to 80": 4, "80 to 90": 2, "over 90": 4}, "percent_of_heat_by_branch": {"1": 33, "2": 30, "3": 32, "4": 2, "5": 1, "6": 1, "7 to 21": 2}, "modes_that_carry_the_most_heat": [{"branch": 3, "at": "q = (1/11, 0, 0)", "equivalent_wavevectors": 4, "frequency_cm-1": 22, "speed_km_per_s": 3.9, "lifetime_ps": 200, "percent_of_heat": 3.5}, {"branch": 3, "at": "q = (1/11, 0, 1/7)", "equivalent_wavevectors": 8, "frequency_cm-1": 32, "speed_km_per_s": 4.4, "lifetime_ps": 94, "percent_of_heat": 3.5}, {"branch": 2, "at": "q = (1/11, 0, 0)", "equivalent_wavevectors": 4, "frequency_cm-1": 16, "speed_km_per_s": 2.9, "lifetime_ps": 230, "percent_of_heat": 2.3}, {"branch": 1, "at": "q = (1/11, 0, 1/7)", "equivalent_wavevectors": 8, "frequency_cm-1": 13, "speed_km_per_s": 1.9, "lifetime_ps": 310, "percent_of_heat": 2.2}, {"branch": 1, "at": "q = (1/11, 0, 0)", "equivalent_wavevectors": 4, "frequency_cm-1": 14, "speed_km_per_s": 2.6, "lifetime_ps": 280, "percent_of_heat": 2.2}, {"branch": 3, "at": "q = (1/11, 1/11, 1/7)", "equivalent_wavevectors": 8, "frequency_cm-1": 43, "speed_km_per_s": 4.5, "lifetime_ps": 61, "percent_of_heat": 2.1}, {"branch": 3, "at": "q = (0, 0, 1/7)", "equivalent_wavevectors": 2, "frequency_cm-1": 19, "speed_km_per_s": 4.1, "lifetime_ps": 250, "percent_of_heat": 1.9}, {"branch": 3, "at": "q = (1/11, 0, 2/7)", "equivalent_wavevectors": 8, "frequency_cm-1": 47, "speed_km_per_s": 4.2, "lifetime_ps": 70, "percent_of_heat": 1.8}], "heat_capacity_weighted_anharmonic_linewidth_percent_of_frequency": 1.1, "cubic_forces_at_classical_thermal_displacements_percent_of_harmonic": 19, "four_phonon_percent_of_heat_carrying_phonons_scattering": 10, "tunnelling_percent_of_conductivity": 1}, "structure": {"cell": {"a": 5.522, "c": 10.468}, "sites": [["Zn", "2a", 0, 0, 0], ["In", "2b", 0, 0, 0.5], ["Ga", "2c", 0, 0.5, 0.25], ["S", "8g", 0.2374, 0.2412, 0.1348]], "relaxed_in": "r²SCAN", "starting_structure": "a calculated one, made by putting other elements into a structure from the Materials Project or the Crystallography Open Database and relaxing it with the learned potential PET-OMat"}, "ground_state": {"method": "r²SCAN", "program": "dft", "energy_above_hull_meV_per_atom": 3, "magnetic_order": "none"}, "notes_on_the_results": {"notes": ["The conductivity would be 11% higher without four-phonon scattering, and 1% lower in the relaxation-time approximation.", "Our own correction for the longest sound waves, which phono3py's mesh samples poorly, gives 11% of the conductivity.", "By the fitted force constants, the lowest optical mode at Γ is 92 cm⁻¹, moving the atoms mostly along c, with 44% of its kinetic energy on Zn, 43% on In and 12% on S; and the lowest mode of the waves that double the cell, at q = (1/2, 0, 1/2), is 50 cm⁻¹, with 37% of its kinetic energy on In, 27% on S, 22% on Ga and 14% on Zn. A mode can be low because its atoms are heavy, so these shares needn't show which atom is held most loosely.", "A separate calculation of its harmonic spectrum, by frozen waves, found no imaginary mode at its own wavevectors."]}, "run_times": {"this_property": ["Drawing of randomly displaced supercells: 1 s on 4 vCPUs (AMD EPYC).", "r²SCAN single point, 52 runs: from 5 s (35 atoms, 12 k-points) to 12 s (35 atoms, 24 k-points) on 16 vCPUs (AMD EPYC), summing to 6.7 min.", "r²SCAN single point, 158 runs: from 8 s (21 atoms, 12 k-points) to 21 s (28 atoms, 12 k-points) on 4 vCPUs (AMD EPYC), summing to 39 min.", "r²SCAN DFPT permittivity and Born charges with their ground state (7 atoms, 5×5×5 k-mesh, further k-points of its own for the field's response): 12 s on 16 vCPUs (AMD EPYC).", "phono3py and FourPhonon, phonon Boltzmann transport with three-phonon scattering and randomly sampled four-phonon processes, after a fit of force constants to given forces (7 atoms, 1,694 three-phonon q-points): 4.2 min on 16 vCPUs (AMD EPYC).", "Together these used 5.6 vCPU-hours."]}}